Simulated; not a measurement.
{"formula": "Cu6Sn5", "space_group": "C2/c", "property": "the elastic constants, and the bulk, shear and Young's moduli", "method": {"name": "small strains, starting from the crystal as relaxed in BEEF-vdW", "program": "VASP 6.6.1", "run_in": "BEEF-vdW", "as_run": ["VASP strained the relaxed crystal, in BEEF-vdW."], "in_general": "The cell is strained slightly along each independent direction, its atoms are relaxed, and the elastic constants are read from the stresses, in the ground state's own method and magnetic order. The moduli are Hill's means for a dense polycrystal at 0 K. They say how a perfect crystal gives at first, and nothing of when it yields or breaks. Our DFT code, VASP or ABINIT gives the forces and stresses, and our own scripts fit the constants to them. Outside our DFT code they also relax the atoms, and they correct VASP's stress for its cutoff."}, "notes": ["VASP strained the relaxed crystal, in BEEF-vdW."], "values": {"bulk_modulus_in_GPa": 70, "shear_modulus_in_GPa": 32, "Young's_modulus_in_GPa": 83}, "structure": {"cell": {"a": 11.257, "b": 7.449, "c": 10.066, "beta": 98.73}, "sites": [["Cu", "4a", 0, 0, 0], ["Cu", "4e", 0, 0.1597, 0.25], ["Cu", "8f", 0.1012, 0.4702, 0.203], ["Cu", "8f", 0.1934, 0.0053, 0.8895], ["Sn", "4e", 0, 0.7984, 0.25], ["Sn", "8f", 0.1082, 0.3369, 0.4718], ["Sn", "8f", 0.2138, 0.153, 0.1425]], "relaxed_in": "BEEF-vdW", "starting_structure": "a measured one from the Crystallography Open Database"}, "notes_on_the_results": {"notes": ["Elastic constants in GPa (atoms relaxed under strains of about 2%, x along a and y in the plane of a and b): C₁₁ = 119, C₁₂ = 48.0, C₁₃ = 45.8, C₂₂ = 115, C₂₃ = 48.5, C₃₃ = 112, C₄₄ = 26.4, C₅₅ = 34.2, C₆₆ = 31.5, C₁₅ = −4.9, C₂₅ = 4.1, C₃₅ = −0.6, C₄₆ = −0.9.", "A polycrystal, by Hill's mean: bulk modulus 70.0 GPa, shear modulus 31.7 GPa, Young's modulus 82.7 GPa, Poisson's ratio 0.30."]}, "run_times": {"this_calculation": ["The learned potential PET-OMat, finite-difference Hessian to precondition DFT's relaxation, 8 runs (22 atoms): 14 to 20 s each on 4 vCPUs (AMD EPYC), summing to 2.2 min.", "VASP, BEEF-vdW relaxation in a fixed cell for the elastic constants, 8 runs (22 atoms, 384 k-points): from 88 min (4 steps) to 4.5 h (6 steps) on 32 vCPUs, summing to 20 h.", "Together these used 655 vCPU-hours."]}}